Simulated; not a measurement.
{"formula": "PtS4F", "space_group": "P-1", "property": "refractive index and optical absorption", "method": {"name": "r²SCAN+rVV10 by independent particles, moved to HSE06's gap, without excitons, local fields, phonons or spin–orbit coupling", "program": "dft", "known_error": "In our tests on 54 crystals with direct gaps over 1.2 eV, it missed the refractive index measured below the gap by 3% on average, while Abbe numbers were about a quarter too high, and absorption near the edge was often only half the measured."}, "notes": ["Local fields would lower the index and the absorption most for light polarised perpendicular to its layers. In our tests on four layered semiconductors, that index less the one within the layers was 0.2 to 0.6 too high, so a large birefringence may be half the real one, and a small one many times too small or of the wrong sign. If p, d or f levels of Pt form a band edge, spin–orbit coupling mixes them, which can brighten a weak or forbidden transition, though not one that parity forbids, and can shrink the spread between polarisations.", "If this gap lies between the filled and the empty d levels of Pt, excitations within that shell can absorb light far below it.", "The onsets share the error of HSE06's gap. We have no test on such crystals, and in our tests on nine compounds of Pd, Pt or Ir without moments, none an oxide, fluoride or chloride, HSE06 missed the measured gap by 0.3 eV on average, either way.", "Coordinates of k are in the reciprocal axes of the conventional cell.", "The remaining notes are on the crystal's structure and ground state.", "In our tests on compounds of Rh, Ir, Pd, Pt or Au with oxygen or a halogen, the gap in r²SCAN+rVV10 was typically 30 to 50% narrower than HSE06's, which may itself be too wide."], "values": {"refractive_index_at_long_wavelengths": 2.49, "electronic_permittivity": 6.18, "refractive_index_at_589_nm": 2.7, "refractive_index_at_589_nm_by_polarisation": {"nearly perpendicular to the ab plane": 2.19, "at 34° from b": 2.72, "at 36° from a": 3.12}, "birefringence_at_long_wavelengths": 0.715, "birefringence_at_589_nm": 0.926, "abbe_number": 7.6, "onset_of_direct_absorption_at_1_per_μm_eV": 2.9, "onset_above_band_gap_eV": 0.27, "onset_of_direct_absorption_at_10_per_μm_eV": 3.15, "direct_absorption_at_589_nm_per_μm": 0, "efficiency_of_an_ideal_solar_cell_0.5_μm_thick_by_direct_absorption_percent": 5.3}, "structure": {"cell": {"a": 5.409, "b": 5.529, "c": 9.307, "alpha": 106.23, "beta": 103.36, "gamma": 90.81}, "sites": [["Pt", "1a", 0, 0, 0], ["Pt", "1e", 0.5, 0.5, 0], ["S", "2i", 0.0752, 0.3518, 0.9261], ["S", "2i", 0.1735, 0.143, 0.5576], ["S", "2i", 0.3179, 0.1924, 0.3957], ["S", "2i", 0.3632, 0.851, 0.9258], ["F", "2i", 0.1702, 0.4228, 0.339]], "relaxed_in": "r²SCAN+rVV10", "starting_structure": "a calculated one from the Alexandria database"}, "ground_state": {"method": "r²SCAN+rVV10", "program": "dft", "energy_above_hull_meV_per_atom": 142, "magnetic_order": "none"}, "notes_on_the_results": {"notes": ["Every transition is moved up by 0.82 eV, which makes the least direct gap 2.83 eV, as in HSE06. The band gap in HSE06 is 2.63 eV, and without phonons nothing is absorbed between the two.", "The transition across r²SCAN+rVV10's least direct gap, at a point near k = (0.47, 0.03, −0.54), is weak: its Kane energy 2|p|²/m is 0.04 eV, as a mean over polarisations. The first transition at that point whose mean Kane energy is 1 eV or more lies 1.04 eV higher.", "Some polarisation reaches 1 per μm at 2.86 eV, and at 3.08 eV all of them do, a spread of 0.22 eV. The first polarisation lies at 13° from a and the last at 47° from c, 83° apart.", "Up to 10 eV, the mean ε₂, smoothed by 0.1 eV, has peaks of 8.1 at 3.9 eV, 6.4 at 5.3 eV and 5.0 at 7.6 eV.", "Sunlight (AM1.5G) offers 4.7 mA/cm² above the band gap of 2.63 eV, of which a film 500 nm thick on a mirror, with no reflection at its front, absorbs 2.5 by direct transitions. With only the radiative loss of a perfect absorber with that gap, a film's efficiency would be 5.3%."]}, "run_times": {"this_property": ["HSE06 single point with band energies (12 atoms, 48 k-points, bands at 7 k-points): 21 s on 16 vCPUs (AMD EPYC).", "r²SCAN+rVV10 single point with independent-particle optics (12 atoms, 72 k-points, 36-point k-mesh for the optics, 109 bands, k·p interpolation between the k-points): 20 s on 16 vCPUs (AMD EPYC).", "r²SCAN+rVV10 single point with independent-particle optics (12 atoms, 72 k-points, 1 k-point for the optics, 31 empty bands): 15 s on 16 vCPUs (AMD EPYC).", "Together these used 15 vCPU-minutes."]}}